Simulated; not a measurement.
{"formula": "C6H4Ag2AsNO6", "space_group": "P2_1", "property": "Bader charges", "method": {"name": "r²SCAN+rVV10, with Bader's analysis of the density", "program": "our DFT code", "known_error": "In our tests on over 100 crystals, our DFT code's and VASP's mean charges of an element differed by 0.01 e in the median, and by about 0.3 e at most, in perchlorates, where our DFT code's match a calculation with all the electrons."}, "notes": ["Sites are numbered by element in the order of the structure's list, and are given only where an element's atoms differ by 0.05 e or more.", "A Bader charge is not an oxidation state: in a salt it's usually smaller, and in an alloy it also counts how the atoms share the space.", "Our own script averages the atoms' charges, and gives any maximum of the density on a bond between two like atoms of a non-metal or metalloid to those atoms.", "The remaining notes are on the crystal's structure and ground state.", "r²SCAN+rVV10 puts Cu's and Ag's filled d levels too high, so such a compound's gap is typically 0.6 to 1.1 eV too narrow, and can close."], "structure": {"cell": {"a": 10.426, "b": 5.538, "c": 16.339, "beta": 92.66}, "sites": [["Ag", "2a", 0.1918, 0, 0.4064], ["Ag", "2a", 0.1476, 0.512, 0.5561], ["Ag", "2a", 0.345, 0.5803, 0.4386], ["Ag", "2a", 0.3061, 0.0969, 0.5772], ["C", "2a", 0.0279, 0.8893, 0.7307], ["C", "2a", 0.033, 0.6109, 0.8745], ["C", "2a", 0.0567, 0.2978, 0.1375], ["C", "2a", 0.0607, 0.4313, 0.2086], ["C", "2a", 0.1225, 0.5734, 0.813], ["C", "2a", 0.1209, 0.7146, 0.7422], ["C", "2a", 0.3802, 0.0403, 0.1275], ["C", "2a", 0.4011, 0.9844, 0.2104], ["C", "2a", 0.4345, 0.2495, 0.0932], ["C", "2a", 0.4704, 0.8444, 0.7729], ["C", "2a", 0.475, 0.1365, 0.26], ["C", "2a", 0.4898, 0.8984, 0.8548], ["As", "2a", -0.0015, 0.0363, 0.6257], ["As", "2a", 0.5066, 0.0511, 0.3727], ["O", "2a", -0.0079, 0.3406, 0.6347], ["O", "2a", 0.0273, 0.4779, 0.9416], ["O", "2a", 0.1441, 0.4272, 0.411], ["O", "2a", 0.1128, 0.9463, 0.5622], ["O", "2a", 0.2137, 0.2493, 0.8822], ["O", "2a", 0.2578, 0.6981, 0.1089], ["O", "2a", 0.2844, 0.3409, 0.7637], ["O", "2a", 0.2809, 0.9297, 0.0041], ["O", "2a", 0.3844, 0.1527, 0.4286], ["O", "2a", 0.3539, 0.6724, 0.592], ["O", "2a", 0.4168, 0.313, 0.0151], ["O", "2a", 0.5106, 0.7453, 0.3763], ["N", "2a", 0.2125, 0.3793, 0.8194], ["N", "2a", 0.3019, 0.879, 0.0778], ["H", "2a", 0.0948, 0.3535, 0.9381], ["H", "2a", 0.1338, 0.5693, 0.2175], ["H", "2a", 0.1235, 0.3332, 0.0902], ["H", "2a", 0.1916, 0.6789, 0.697], ["H", "2a", 0.3606, 0.8195, 0.2338], ["H", "2a", 0.3587, 0.1909, 0.9893], ["H", "2a", 0.4127, 0.9655, 0.7342], ["H", "2a", 0.4474, 0.0586, 0.88]], "relaxed_in": "r²SCAN+rVV10", "starting_structure": "a measured one from the Crystallography Open Database"}, "values": {"mean_charges_e": {"Ag": 0.65, "C": 0.11, "As": 2.5, "O": -0.96, "N": 0.3, "H": 0.24}, "charges_of_unlike_sites_e": {"C1": -0.35, "C2": 0.67, "C3": 0.02, "C4": -0.01, "C5": 0.31, "C6": 0.03, "C7": 0.28, "C8": 0.02, "C9": 0.67, "C10": -0.01, "C11": -0.33, "C12": 0.02, "O1": -1.17, "O2": -1.18, "O3": -1.19, "O4": -1.18, "O5": -0.54, "O6": -0.49, "O7": -0.48, "O8": -0.51, "O9": -1.18, "O10": -1.19, "O11": -1.19, "O12": -1.17, "H1": 0.64, "H2": 0.1, "H3": 0.1, "H4": 0.13, "H5": 0.11, "H6": 0.65, "H7": 0.12, "H8": 0.09}, "mean_basin_volumes_Å3": {"Ag": 19.7, "C": 10.7, "As": 8.9, "O": 15.4, "N": 7.6, "H": 4.8}}, "ground_state": {"method": "r²SCAN+rVV10", "program": "our DFT code", "energy_above_hull_meV_per_atom": 433, "magnetic_order": "none"}, "run_times": {"this_property": ["Our DFT code, r²SCAN+rVV10 single point with Bader charges (80 atoms, 48 k-points): 80 s on 16 vCPUs (AMD EPYC)."]}}